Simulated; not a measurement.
{"formula": "TlTiO(PO4)", "space_group": "Pna2_1", "property": "electric field gradients and quadrupole couplings", "method": {"name": "r²SCAN", "program": "dft", "known_error": "In our tests on 74 crystals, 83 quadrupole couplings of various elements lay typically 10% from the measured ones, and within 25% four times in five, though small ones can be far off."}, "notes": ["The gradients are for atoms at rest. Vzz is the tensor's principal value of largest size. A coupling is the size of eQVzz/h, for the isotope's tabulated quadrupole moment Q (Stone, IAEA, INDC(NDS)-0833, 2021). A site's number counts its element's sites in the structure's order.", "Spin–orbit coupling is left out, which can move the gradients at and beside Tl. In our tests it moved some heavy elements' by next to nothing, and Bi's in Bi₂Se₃ by over half.", "We haven't compared a gradient at Tl1 and Tl2 with measurement, so the known error doesn't cover it.", "The remaining notes are on the crystal's structure and ground state.", "In a wide-gap oxide of Ti, V, Nb, Ta, Mo or W, the gap in r²SCAN is typically 0 to 15% below the measured edge of absorption, by our tests."], "caution": "Some of these results are doubtful; see the notes after them.", "structure": {"cell": {"a": 12.955, "b": 6.502, "c": 10.562}, "sites": [["Tl", "4a", 0.1026, 0.1925, 0], ["Tl", "4a", 0.1171, 0.788, 0.2446], ["Ti", "4a", 0.1298, 0.4997, 0.5689], ["Ti", "4a", 0.2448, 0.7643, 0.8199], ["P", "4a", 0.0016, 0.3369, 0.3135], ["P", "4a", 0.1815, 0.005, 0.5618], ["O", "4a", 0.0123, 0.5404, 0.6891], ["O", "4a", 0.0139, 0.4852, 0.425], ["O", "4a", 0.0937, 0.8026, 0.8343], ["O", "4a", 0.0999, 0.2056, 0.2969], ["O", "4a", 0.1146, 0.195, 0.5884], ["O", "4a", 0.1158, 0.8146, 0.5317], ["O", "4a", 0.2228, 0.4635, 0.4332], ["O", "4a", 0.2222, 0.5505, 0.6878], ["O", "4a", 0.2488, 0.4626, 0.1775], ["O", "4a", 0.2457, 0.5456, 0.9482]], "relaxed_in": "r²SCAN", "starting_structure": "a measured one from the Crystallography Open Database"}, "values": {"sites": {"Tl1": {"Vzz_1e21_V_per_m2": -12.1, "asymmetry": 0.3}, "Tl2": {"Vzz_1e21_V_per_m2": -12.2, "asymmetry": 0.64}, "Ti1": {"Vzz_1e21_V_per_m2": 5.97, "asymmetry": 0.61, "Vzz_axis": "at 86° to its shortest bond (to O)", "isotope": "49Ti", "quadrupole_coupling_size_MHz": 35.7, "highest_NQR_line_MHz": 7.34}, "Ti2": {"Vzz_1e21_V_per_m2": -6.71, "asymmetry": 0.45, "Vzz_axis": "towards a neighbouring O", "isotope": "49Ti", "quadrupole_coupling_size_MHz": 40.1, "highest_NQR_line_MHz": 8.41}, "P1": {"Vzz_1e21_V_per_m2": 1.38, "asymmetry": 0.64}, "P2": {"Vzz_1e21_V_per_m2": -1.47, "asymmetry": 0.4}, "O1": {"Vzz_1e21_V_per_m2": 8.81, "asymmetry": 0.15, "isotope": "17O", "quadrupole_coupling_size_MHz": 5.45, "highest_NQR_line_MHz": 1.63}, "O2": {"Vzz_1e21_V_per_m2": 8.74, "asymmetry": 0.22, "isotope": "17O", "quadrupole_coupling_size_MHz": 5.41, "highest_NQR_line_MHz": 1.61}, "O3": {"Vzz_1e21_V_per_m2": 9.06, "asymmetry": 0.28, "isotope": "17O", "quadrupole_coupling_size_MHz": 5.61, "highest_NQR_line_MHz": 1.66}, "O4": {"Vzz_1e21_V_per_m2": 9.23, "asymmetry": 0.28, "isotope": "17O", "quadrupole_coupling_size_MHz": 5.71, "highest_NQR_line_MHz": 1.69}, "O5": {"Vzz_1e21_V_per_m2": 9.34, "asymmetry": 0.28, "isotope": "17O", "quadrupole_coupling_size_MHz": 5.78, "highest_NQR_line_MHz": 1.71}, "O6": {"Vzz_1e21_V_per_m2": 9.16, "asymmetry": 0.24, "isotope": "17O", "quadrupole_coupling_size_MHz": 5.67, "highest_NQR_line_MHz": 1.68}, "O7": {"Vzz_1e21_V_per_m2": -0.56, "asymmetry": 0.98, "isotope": "17O", "quadrupole_coupling_size_MHz": 0.349, "highest_NQR_line_MHz": 0.093}, "O8": {"Vzz_1e21_V_per_m2": 0.86, "asymmetry": 0.65, "isotope": "17O", "quadrupole_coupling_size_MHz": 0.532, "highest_NQR_line_MHz": 0.149}, "O9": {"Vzz_1e21_V_per_m2": 8.69, "asymmetry": 0.24, "isotope": "17O", "quadrupole_coupling_size_MHz": 5.38, "highest_NQR_line_MHz": 1.6}, "O10": {"Vzz_1e21_V_per_m2": 8.69, "asymmetry": 0.25, "isotope": "17O", "quadrupole_coupling_size_MHz": 5.38, "highest_NQR_line_MHz": 1.59}}}, "ground_state": {"method": "r²SCAN", "program": "dft", "energy_above_hull_meV_per_atom": 0, "magnetic_order": "none"}, "notes_on_the_results": {"notes": ["Where the asymmetry is near 1, Vzz's sign and axis say little."]}, "run_times": {"this_property": ["r²SCAN single point with electric field gradients (64 atoms, 54 k-points): 35 s on 16 vCPUs (AMD EPYC)."]}}